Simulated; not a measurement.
{"material": "amorphous Al₃O₃N", "defect": "Ge in place of Al", "method": "These results are calculated by density functional theory, in the hybrid HSE06 unless a key names another functional. The film is modelled by 6 periodic cells, with no surface, which were chosen from 12 for a low energy and a wide gap. First the learned potential PET-MAD-S 1.6 quenched them from the melt at about 60 K/ps, with springs to keep hot anions from pairing. r²SCAN then aged each by keeping whichever of over 100 local disturbances lowered it, and r²SCAN+rVV10 relaxed it to zero stress. Plain r²SCAN then relaxed its atoms once more. Each site is a random Al atom of a cell. The film only relaxes about the defect, and isn't melted or annealed with it, so an impurity that was there during growth may be bonded otherwise. Our plane-wave PAW DFT code relaxed each charge at fixed volume and spin, first in r²SCAN (500 eV) from distorted starts and from the neighbouring charges' structures, and then in HSE06 (450 eV) from the best of those, at the k-point (¼, ¼, ¼), with Γ too for the band edges. Spin–orbit coupling and zero-point motion are left out. Charged cells have Kumagai and Oba's correction, and vertical levels that of Gake et al., both in our own code, with the film's dielectric constants from perturbation theory in r²SCAN, at Γ in one to three of its cells.", "known_error": "In our tests, mostly on vacancies, H and main-group guests in oxides and nitrides, a site's thermodynamic level in HSE06 moved by 0.05 eV in VASP at the same structures (root mean square), by 0.2 in a cell four times as large, and by 0.2 with 60% more starts, which moved a mean of six sites by 0.1. Most hardly moved, and a few by 1 eV or more. Those starts moved HSE06's vertical levels by 0.4 eV, and formation energies in both HSE06 and r²SCAN by 0.2, apart from two sites in Si₃N₄. Where we compared them, HSE06's gaps of such cells lay from about 1.5 eV under measured ones (SiO₂ and AlN) to about 1 over (Nb₂O₅), so whether a level near an edge is in a real film's gap isn't settled.", "check_against_measurements": "We found no measured level of an identified defect in an amorphous nitride. In HSE06, eleven vertical levels in amorphous oxides were 0.9 eV from measured absorption, photoemission and detrapping energies (root mean square), which misses our bar of 0.6, though an absorption also has the attraction that these leave out. The error in a change was 1.2 eV, against 2.1 for predicting none. HSE06's thermodynamic levels in two silicate glasses failed against redox potentials in melts: under 80% of pairs were in order, and changes were worse than predicting none. A melt compensates each charge and these cells don't, and the errors follow the defect's charge, by about 1 eV for each unit.", "definitions": "A level is the Fermi level at which two relaxed charges are equal in energy, whatever barrier lies between them. A vertical level keeps the atoms of its first charge, and has no attraction between electron and hole. Each method's edges are its own highest filled and lowest empty levels of the same cell with nothing added. They can be tail states, and they and the film's own traps can lie on the miscoordinated atoms that a fast quench leaves. U is the level at which a charge gains an electron less that at which it loses one. It is given only at sites where every carrier is on or beside the defect, and the spin on the Ge changes in both steps with no bond between anions made or broken, so its mean needn't be the difference of the mean levels. A carrier counts as spread if under about half of it lies in a sphere of 15 atoms' volume. So small a cell can't hold a shallow, hydrogen-like state. A state with no unpaired electron is spin-restricted. Each method has its own state of each charge, which is the lowest that it found, except that one with a spread carrier has to be 0.7 eV lower to count, and one with a carrier trapped elsewhere 0.5 eV. Charges that weren't tried can be lower, as the film itself can trap further carriers. A bond is any contact within 0.45 Å of the covalent radii's sum that no third atom bridges at over 80°. Formation energies have the Fermi level at the method's own valence edge, and exchange atoms with Ge and fcc Al. They leave out what the glass itself gained, where undoing the defect shows a gain. If the Ge held all the change, its formal valence would be the charge plus 3. An atom's spin or share is that in its Voronoi cell.", "charges_tried": ["+1", "0", "−1"], "site": "1 of 6", "place_angstrom": [6.33, 3.28, 6.9], "bonds_of_the_Al_that_was_there_in_r2scan": "O at 1.85, O at 1.87, O at 1.90, O at 1.94, O at 1.98 Å", "the_host_cells_atoms_by_number_of_bonds_in_r2scan": {"Al": {"4": 28, "5": 18, "6": 2}, "N": {"4": 16}, "O": {"3": 42, "4": 6}}, "structure_before_relaxing_made_from_the_r2scan_host": {"lattice_angstrom": [[10.774, 0.157, -0.122], [0.156, 10.521, -0.106], [-0.125, -0.107, 10.393]], "positions_angstrom": {"Al1": [5.99, 8.97, 6.45], "Al2": [10.01, 6.45, 3.83], "Al3": [9.03, 1.43, 5.79], "Al4": [8.91, 4.78, 9.29], "Al5": [5.64, 1.36, 5.29], "Al6": [7.68, 0.82, 0.96], "Al7": [2.91, 2.69, 2.61], "Al8": [1.27, 5.14, 8.08], "Al9": [4.89, 2.21, 9.53], "Al10": [9.44, 9.03, 2.05], "Al11": [3.37, 8.53, 4.75], "Al12": [6.07, 7.65, 3.89], "Al13": [5.68, 3.26, 1.41], "Al14": [7.52, 6.14, 5.97], "Al15": [10.36, 1.23, 1.78], "Al16": [0.39, 3.53, 4.42], "Al17": [7.42, 10.26, 3.69], "Al18": [6.94, 5.5, 3.08], "Al19": [7.24, 8.26, 1.04], "Al20": [1.81, 1.63, 10.02], "Al21": [9.11, 9.63, 8.13], "Al22": [4.69, 8.65, 9.72], "Al23": [5.06, 0.33, 1.96], "Al24": [8.85, 3.89, 2.1], "Al25": [1.78, 0.96, 4.71], "Al26": [5.54, 5.31, 9.24], "Al27": [4.84, 6.03, 6.11], "Al28": [10.25, 7.15, 7.22], "Al29": [2.38, 6.76, 10.2], "Al30": [2.74, 8.06, 7.6], "Al31": [7.39, 7.44, 8.73], "Al32": [1.24, 9.18, -0.06], "Al33": [1.91, 7.12, 2.56], "Al34": [1.87, 6.08, 5.5], "Al35": [10.3, 6.59, 0.78], "Al36": [6.49, 0.01, 8.87], "Al37": [3.19, 3.37, 5.77], "Al38": [1.0, 2.23, 6.86], "Al39": [0.38, 3.56, 1.07], "Al40": [0.56, 10.11, 7.22], "Al41": [9.68, 1.63, 9.02], "Al42": [9.36, 4.03, 6.96], "Al43": [2.33, 10.33, 2.22], "Al44": [8.98, 8.81, 5.14], "Al45": [3.57, 0.42, 7.5], "Al46": [3.39, 4.56, 0.68], "Al47": [4.64, 7.42, 1.71], "N48": [1.4, 6.79, 7.15], "N49": [10.15, 3.0, 5.73], "N50": [7.06, 8.84, 4.82], "N51": [2.11, 2.83, 4.29], "N52": [2.14, 3.19, 0.93], "N53": [9.74, 4.83, 0.56], "N54": [3.16, 6.29, 1.48], "N55": [6.66, 8.75, 9.76], "N56": [10.15, 5.36, 7.97], "N57": [4.9, 3.92, 10.24], "N58": [5.91, 1.47, 0.71], "N59": [2.81, 8.33, 9.42], "N60": [6.42, 7.02, 2.15], "N61": [4.21, 7.85, 6.32], "N62": [7.74, 9.84, 1.96], "N63": [6.2, 5.98, 4.72], "O64": [4.31, 3.71, 2.37], "O65": [7.42, 9.76, 7.37], "O66": [1.89, 8.7, 1.81], "O67": [4.75, -0.51, 8.6], "O68": [4.79, 9.22, 1.15], "O69": [10.84, 9.83, 8.81], "O70": [1.8, 3.84, 6.99], "O71": [7.35, 5.7, 9.3], "O72": [8.72, 5.33, 3.31], "O73": [2.31, 5.14, 9.49], "O74": [9.72, 8.23, 3.62], "O75": [10.38, 10.09, 1.11], "O76": [4.94, 2.91, 5.73], "O77": [0.61, 7.18, 10.34], "O78": [9.13, 6.86, 5.64], "O79": [7.71, 4.49, 6.58], "O80": [4.86, 6.79, 9.92], "O81": [5.05, 10.56, 6.09], "O82": [8.79, 0.1, 4.65], "O83": [4.45, 8.07, 3.44], "O84": [2.8, 10.04, 4.12], "O85": [5.85, 0.78, 3.61], "O86": [10.16, 8.96, 6.5], "O87": [1.85, 0.24, 0.53], "O88": [3.33, 1.58, 9.03], "O89": [7.06, 4.02, 2.12], "O90": [2.33, 9.75, 7.17], "O91": [3.51, 1.04, 2.34], "O92": [2.07, 7.37, 4.32], "O93": [0.46, 5.27, 4.8], "O94": [2.72, 1.62, 6.4], "O95": [0.7, 1.71, 8.53], "O96": [9.4, 0.74, 7.43], "O97": [7.26, 1.95, 5.84], "O98": [10.54, 3.45, 2.64], "O99": [5.31, 4.86, 7.5], "O100": [0.86, 0.83, 3.06], "O101": [0.33, 6.33, 2.46], "O102": [8.96, 7.67, 1.02], "O103": [6.68, 7.24, 7.11], "O104": [3.39, 5.18, 5.51], "O105": [10.62, 2.14, 0.23], "O106": [0.5, 0.65, 5.9], "O107": [8.19, 0.52, 9.65], "O108": [8.87, 3.16, 8.53], "O109": [6.04, 1.97, 8.24], "O110": [8.69, 1.96, 1.89], "O111": [9.06, 7.84, 8.43], "Ge112": [6.33, 3.28, 6.9]}}, "gap_in_hse06_ev": 4.67, "gap_in_r2scan_ev": 3.72, "levels": [{"charges": "+1/0", "above_valence_edge_in_hse06_ev": 2.88, "below_conduction_edge_in_hse06_ev": 1.79, "above_valence_edge_in_r2scan_ev": 2.04}, {"charges": "0/−1", "above_valence_edge_in_hse06_ev": 2.11, "below_conduction_edge_in_hse06_ev": 2.56, "above_valence_edge_in_r2scan_ev": 1.45}, {"charges": "+1/−1", "above_valence_edge_in_hse06_ev": 2.49, "below_conduction_edge_in_hse06_ev": 2.17, "above_valence_edge_in_r2scan_ev": 1.74}], "vertical_levels": [{"from_charge": "0", "to_charge": "+1", "above_valence_edge_in_hse06_ev": 0.52, "below_conduction_edge_in_hse06_ev": 4.15}, {"from_charge": "0", "to_charge": "−1", "above_valence_edge_in_hse06_ev": 3.72, "below_conduction_edge_in_hse06_ev": 0.95}, {"from_charge": "−1", "to_charge": "0", "above_valence_edge_in_hse06_ev": 0.63, "below_conduction_edge_in_hse06_ev": 4.04}], "u_by_charge_in_hse06_ev": {"0": -0.77}, "states_in_hse06": [{"charge": "+1", "unpaired_electrons": 0, "lowest_of_the_charges_tried_at_fermi_levels": "below 2.49 eV", "formation_energy_in_r2scan_ev": 3.17, "correction_included_in_hse06_ev": 0.27, "bonds_of_the_added_Ge": "O at 1.77, O at 1.85, O at 1.85, O at 1.91, O at 1.93 Å", "unpaired_electrons_tried_in_either_method": [0], "starts": {"HSE06": 1, "r²SCAN": 7}, "largest_force_ev_per_angstrom": 0.008, "relaxed_positions_of_atoms_that_moved_over_0.15_angstrom": {"Al36": [6.53, -0.26, 9.02], "O80": [4.79, 6.75, 9.73], "O109": [6.03, 2.23, 8.18]}}, {"charge": "0", "unpaired_electrons": 1, "carriers": "on or beside the defect", "formation_energy_in_r2scan_ev": 5.21, "bonds_of_the_added_Ge": "O at 1.93, O at 1.94, O at 1.97, O at 2.13, O at 2.27 Å", "atoms_with_most_spin": [{"atom": "Ge112", "spin": 0.43}, {"atom": "O109", "spin": 0.14, "from_the_added_atom_angstrom": 2.1, "bonds": "Al at 1.74, Al at 1.88, Ge at 2.13 Å"}, {"atom": "O99", "spin": 0.13, "from_the_added_atom_angstrom": 2.3, "bonds": "Al at 1.78, Al at 1.80, Ge at 2.27 Å"}, {"atom": "O79", "spin": 0.1, "from_the_added_atom_angstrom": 2.0, "bonds": "Al at 1.75, Al at 1.76, Ge at 1.97 Å"}], "unpaired_electrons_tried_in_either_method": [1], "starts": {"HSE06": 1, "r²SCAN": 12}, "largest_force_ev_per_angstrom": 0.019, "relaxed_positions_of_atoms_that_moved_over_0.15_angstrom": {"O67": [4.76, -0.71, 8.47], "O79": [7.78, 4.57, 6.46], "O99": [5.17, 5.07, 7.53], "O109": [5.97, 1.64, 8.33], "Ge112": [6.43, 3.25, 7.01]}}, {"charge": "−1", "unpaired_electrons": 0, "carriers": "on or beside the defect", "lowest_of_the_charges_tried_at_fermi_levels": "above 2.49 eV", "formation_energy_in_r2scan_ev": 6.66, "correction_included_in_hse06_ev": 0.11, "bonds_of_the_added_Ge": "O at 2.01, O at 2.09, O at 2.11, O at 2.29 Å", "unpaired_electrons_tried_in_either_method": [0, 2], "starts": {"HSE06": 1, "r²SCAN": 19}, "largest_force_ev_per_angstrom": 0.024, "relaxed_positions_of_atoms_that_moved_over_0.15_angstrom": {"Al9": [4.91, 2.09, 9.62], "Al36": [6.48, -0.17, 8.85], "O67": [4.76, -0.86, 8.38], "O79": [7.88, 4.63, 6.39], "O80": [4.89, 6.77, 10.15], "O88": [3.36, 1.42, 9.08], "O99": [4.89, 5.34, 7.62], "O109": [5.93, 1.45, 8.41], "Ge112": [6.49, 3.26, 7.13]}}]}